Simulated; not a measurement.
{"formula": "Y2SiO5", "space_group": "C2/c", "property": "point defect", "of": {"defect": "interstitial H"}, "method": {"name": "DD-RSH-CAM supercell at one k-point, with the atoms relaxed from where r²SCAN left them after a search in PBEsol, and corrected for its size, with r²SCAN's changes of energy in a larger supercell of 192 atoms", "program": "VASP 6.6.1, with our DFT code for the band gap and the permittivities, and pydefect 0.10.1 for the correction", "known_error": "Hydrogen's levels were 0.13 eV from measured ones on average in eight semiconductors, though in wide gaps it came out deep where a shallow state is also seen; those tests had no larger supercell and no relaxation in the hybrid."}, "notes": ["Charges from +1 to −1 were calculated, in a supercell of 96 atoms whose images lie 10.4 Å apart. There, at one mean-value k-point, away from Γ, VASP relaxed 28 defect structures with PBEsol, and then, with r²SCAN, the best at each charge that the defect held. A relaxation stops, often at its first step in the second functional, once it is predicted to gain under 4 meV more in the first or 8 meV in the second, and that gain is counted. One that runs out of steps may have up to 50 meV left. The size correction (after Kumagai and Oba) uses a static permittivity of 10.0 to 12.0 by axis.", "Only its likeliest places were calculated, so a lower one may have been missed. Only the nearest neighbours are listed, so longer bonds may be left out.", "In our tests on nine oxides of Zn, Cd or main-group metals, DD-RSH-CAM's gap was always wider than the measured one, by 0.7 eV on average. So this gap may be too wide, and levels may lie nearer one edge or both than is given.", "The remaining notes are on the crystal's structure and ground state.", "The gap in r²SCAN is typically 20 to 30% too narrow, by our tests."], "values": {"host_band_gap_eV": 8.25, "stable_charges": [1, -1], "transition_levels": [{"charges": "+1/-1", "above_valence_band_eV": 5.57, "below_conduction_band_eV": 2.67}]}, "structure": {"cell": {"a": 14.431, "b": 6.739, "c": 10.426, "beta": 122.2}, "sites": [["Y", "8f", 0.0367, 0.2446, 0.4653], ["Y", "8f", 0.1416, 0.1234, 0.8352], ["Si", "8f", 0.1814, 0.4094, 0.3075], ["O", "8f", 0.0178, 0.0954, 0.8974], ["O", "8f", 0.0898, 0.4978, 0.1415], ["O", "8f", 0.1191, 0.2133, 0.3206], ["O", "8f", 0.2036, 0.1466, 0.6751], ["O", "8f", 0.2005, 0.4319, 0.9371]], "relaxed_in": "r²SCAN", "starting_structure": "a measured one from the Crystallography Open Database"}, "ground_state": {"method": "r²SCAN", "program": "our DFT code", "energy_above_hull_meV_per_atom": 0, "magnetic_order": "none"}, "notes_on_the_results": {"notes": ["VASP then relaxed the perfect cell and three of the defect's structures in DD-RSH-CAM, on the same lattice. The perfect cell's atoms moved by up to 0.12 Å, which gained 0.51 eV, and the defect's structures were given the same moves beforehand. The valence-band top is the perfect cell's highest level, moved by r²SCAN's step from its k-point to the true top. The gap of 8.25 eV is DD-RSH-CAM's by our DFT code on r²SCAN's structure, less the 0.01 eV by which relaxing narrowed it at the cell's k-point. DD-RSH-CAM's share of exact exchange falls from 100% at short range to 30% at long range, which is the inverse of the crystal's electronic permittivity, and is half way between at 0.3 Å.", "With r²SCAN, VASP also relaxed the states that are stable or nearly so in a larger supercell, of 192 atoms whose images lie 13.5 Å apart, and corrected them likewise. That changed their energies by +0.01 eV at +1, 0.00 eV at 0 and 0.00 eV at −1. DD-RSH-CAM wasn't run in that cell, and its energies at those charges are given the same changes.", "As the Fermi level rises through the gap, the defect's charge goes from +1 to −1. (+1/−1) lies 5.57 eV above the valence-band top and 2.67 eV below the conduction-band bottom. It takes more than one electron at once (negative U), and there the charge 0 lies 1.27 eV higher.", "Counting from the valence-band top, the study from r²SCAN's energies, in HSE06's gap of 6.5 eV, has (+1/−1) at 4.18 eV. That puts (+1/−1) 2.33 eV below HSE06's conduction-band bottom.", "At a charge of +1, it has 1 O at 0.97 Å. At a charge of −1, it has 2 Y at 2.31 Å and 6 O at 2.51 to 2.66 Å.", "The defect's own relaxation in DD-RSH-CAM gained 0.13 eV at +1, 0.01 eV at 0 and 0.02 eV at −1.", "From H₂ gas at 1000 K and 1 bar, whatever else that would form, H⁺ costs −3.67 eV with the Fermi level at the valence-band top."]}, "run_times": {"this_property": ["Our DFT code, r²SCAN DFPT permittivity and Born charges with their ground state (32 atoms, 30 k-points, further k-points of its own for the field's response): 14 s on 16 vCPUs (AMD EPYC).", "Our DFT code, RPA@r²SCAN dielectric matrix at one q-point with its ground state (32 atoms, 3 k-points, 1,790 empty bands, 150 eV screening cutoff): 66 s on 16 vCPUs (AMD EPYC).", "Our DFT code, DD-RSH-CAM single point (32 atoms, 16 k-points): 1.9 min on 16 vCPUs (AMD EPYC).", "Our DFT code, DD-RSH-CAM's screened stand-in single point with band energies (32 atoms, 16 k-points, bands at 4 k-points): 2.6 min on 16 vCPUs (AMD EPYC).", "Our DFT code, r²SCAN single point (32 atoms, 30 k-points): 17 s on 4 vCPUs (Intel Xeon 6975P-C).", "Our DFT code, HSE06 single point with band energies (32 atoms, 16 k-points, bands at 4 k-points): 2.1 min on 16 vCPUs (AMD EPYC).", "Our DFT code, r²SCAN single point with band energies (32 atoms, 60 k-points, bands at 4 k-points): 10 s on 16 vCPUs (AMD EPYC).", "Our DFT code, r²SCAN DFPT Γ-point phonons, permittivity and Born charges with their ground state (32 atoms, 30 k-points, further k-points of its own for the field's response): 86 s on 16 vCPUs (AMD EPYC).", "pydefect, finite-size charge corrections, 32 runs: 1 to 3 s each on 4 vCPUs, summing to 60 s.", "Its runs, timed or not, include those on the perfect crystal, and the semilocal search for the defect's structures."]}}